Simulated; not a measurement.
{"property": "binding energies and charge levels of a defect pair", "host": "monoclinic HfO₂", "formula": "HfO2", "space_group": "P2_1/c", "defect": "S on a site of O next to Zr on a site of Hf", "symbol": "S_O–Zr_Hf", "method": "The defects' values and the gaps are calculated by DFT, and not measured. The main ones are the hybrid HSE06's, with PBE0's and r²SCAN's beside them where those were obtained. The program is the DFT code, a plane-wave PAW code, at 420 eV, with one mean-value k-point in each supercell. In every functional the cell is held at r²SCAN's lattice, and the host's sites and the distances between them are r²SCAN's. At each charge r²SCAN relaxed many starts in the small cell (sites, bonds made or broken, spins and random moves), and the best of those in the main cell. HSE06 then relaxed the best few at the charges that might be stable, with further starts where a carrier might settle on one atom. PBE0, whose gap is wider, relaxed HSE06's lowest states again. Charged cells have Kumagai and Oba's correction (Phys. Rev. B 89, 195205), by our own code, with the static permittivity. Band edges are the perfect crystal's in the same functional, a hybrid's from a coarse mesh plus r²SCAN's change to a fine one, and they aren't shifted to the measured gap. As a check of the size, r²SCAN's lowest structures were relaxed again in the large cell. There is no spin–orbit coupling, dispersion term or vibrational energy. Each run's spin is collinear and fixed. Open shells with no net spin were tried only on dangling bonds in a covalent crystal, or where some moments had turned over by themselves. Holes on separate anions were mostly tried only with parallel spins, so their net spin is undecided.", "known_error": "Against 60 measured levels of pairs, most of them in Si and none a deep one in an oxide, this method's HSE06 missed by 0.09 eV on average and by at most 0.42, so close levels or spins may be in the wrong order, and 14 of the 60 came out metastable or at or beyond a band's edge. Against 18 measured binding energies HSE06 missed by 0.21 eV on average and by at most 0.74, nearly always binding too strongly. Other functionals' values weren't checked against measurements. Levels in wide-gap oxides and nitrides are probably less sure, since they move with the share of exact exchange. The large cell moved about 95% of r²SCAN's levels and bindings by 0.09 eV or less, though it tends to move a layered host's further. Searching 61 defects again, with three times the random moves, found a lower state in HSE06 for 5 of them, by 0.2 to 0.5 eV, and at 7 of 183 stable charges.", "definitions": "The two parts are nearest neighbours of their kinds of site, except where an atom has left its site and joins them, and an interstitial lies beside its partner or on an atom beside it. A binding energy is the separate parts' energy less the pair's, so it's positive where they attract. At a fixed charge the parts share it in the cheapest way that their counted states allow, which may leave a hole (h⁺) or an electron (e⁻) to the crystal. At a given Fermi level each has its own stable charge, and electrons come and go at that level. A neutral defect is the lowest of its neutral state and its charged ones with their carriers given to the crystal, at the band's edge or self-trapped. Each charge has the lowest sites, shape and spin that were found for it, so a level may join states on unlike sites. Levels are thermodynamic. Stable charges, structures and unlabelled values are HSE06's. A level at or just beyond an edge is of a localised state, and may lie inside the real gap, above all where HSE06's is too narrow. Another functional's values are for the same charges, from its own valence band, and may lie outside its own gap. They're left out where no such state was obtained in it, or its lowest isn't counted. A state isn't counted if a carrier has over 30% of its weight spread on the far half of the atoms, so shallow, hydrogen-like levels are missing, and such a donor or acceptor shows as charged across the gap. Nor is one in which the host breaks down at an extreme charge, by joining its anions with more holes than the parts bring or by further atoms leaving their sites, though most that have a milder charge's shape do count, as do most pairs with v_O at +2. Such states weren't searched in full. A state's energy is its cell's less the perfect cell's, with its electrons exchanged at the valence band's top and no reservoir for its atoms. Its nearest atoms are in Å from its middle. An atom's moment is the spin in its share of the cell, which can be a neighbour's dangling bond's. A small v is a vacancy.", "notes_with_values_in_HSE06_unless_they_name_another_method": ["Some of these results are doubtful; see the notes after them."], "band_gap_eV": {"HSE06": 5.69, "PBE0": 6.45, "r2SCAN": 4.59}, "binding_energies": {"at_fixed_charge": [{"reaction": "S_O(+6) + Zr_Hf(0) → S_O–Zr_Hf(+6)", "doubt": "Undecided, since in HSE06 it would move by -1.4 eV with the rearranged states that aren't counted.", "binding_eV": {"HSE06": -0.2, "PBE0": -0.19, "r2SCAN": -0.13, "r2SCAN_in_the_large_cell": -0.21}}, {"reaction": "S_O(+4) + Zr_Hf(0) → S_O–Zr_Hf(+4)", "binding_eV": {"HSE06": -0.03, "PBE0": -0.03, "r2SCAN": -0.02, "r2SCAN_in_the_large_cell": -0.11}}, {"reaction": "S_O(+2) + Zr_Hf(0) → S_O–Zr_Hf(+2)", "binding_eV": {"HSE06": 0.04, "PBE0": 0.04, "r2SCAN": 0.03, "r2SCAN_in_the_large_cell": 0.02}}, {"reaction": "S_O(0) + Zr_Hf(0) → S_O–Zr_Hf(0)", "binding_eV": {"HSE06": 0.04, "PBE0": 0.04, "r2SCAN": 0.04, "r2SCAN_in_the_large_cell": 0.05}}, {"reaction": "S_O(-1) + Zr_Hf(0) → S_O–Zr_Hf(-1)", "binding_eV": {"HSE06": 0.31, "PBE0": 0.32, "r2SCAN": 0.25}}], "by_fermi_level_in_HSE06": [{"fermi_level": "the host's own trapped hole's", "reaction": "S_O(+8) + Zr_Hf(0) + 2 e⁻ → S_O–Zr_Hf(+6)", "doubt": "Undecided, since in HSE06 it would move by -0.8 eV with the rearranged states that aren't counted.", "binding_eV": {"HSE06": -0.83}}, {"fermi_level": "mid-gap", "reaction": "S_O(0) + Zr_Hf(0) → S_O–Zr_Hf(0)", "binding_eV": {"HSE06": 0.04}}, {"fermi_level": "the conduction band's bottom", "reaction": "S_O(-1) + Zr_Hf(-1) → S_O–Zr_Hf(-1) + e⁻", "binding_eV": {"HSE06": 0.21}}], "between_neutral_defects_in_HSE06": {"binding_eV": {"HSE06": 0.04}, "with_their_carriers_in_the_crystal": []}}, "stable_charges_in_HSE06": [6, 4, 2, 0, -1], "charge_transition_levels": [{"transition": "(+6/+4)", "above_valence_band_eV": {"HSE06": 0.93, "PBE0": 1.31, "r2SCAN": 0.17, "r2SCAN_in_the_large_cell": 0.19}, "below_conduction_band_in_HSE06_eV": 4.76}, {"transition": "(+4/+2)", "above_valence_band_eV": {"HSE06": 1.42, "PBE0": 1.8, "r2SCAN": 0.64, "r2SCAN_in_the_large_cell": 0.63}, "below_conduction_band_in_HSE06_eV": 4.26}, {"transition": "(+2/0)", "above_valence_band_eV": {"HSE06": 2.03, "PBE0": 2.41, "r2SCAN": 1.23, "r2SCAN_in_the_large_cell": 1.22}, "below_conduction_band_in_HSE06_eV": 3.66}, {"transition": "(0/-1)", "above_valence_band_eV": {"HSE06": 5.29, "PBE0": 5.7, "r2SCAN": 4.5, "r2SCAN_in_the_large_cell": 4.5}, "below_conduction_band_in_HSE06_eV": 0.39}], "levels_of_metastable_charges_between": [{"transition": "(+6/+5)", "above_valence_band_eV": {"HSE06": 1.5, "r2SCAN": 0.59}, "below_conduction_band_in_HSE06_eV": 4.18}, {"transition": "(+5/+4)", "above_valence_band_eV": {"HSE06": 0.36, "r2SCAN": -0.25}, "below_conduction_band_in_HSE06_eV": 5.33}, {"transition": "(+4/+3)", "above_valence_band_eV": {"HSE06": 1.98, "r2SCAN": 1.03}, "below_conduction_band_in_HSE06_eV": 3.71}, {"transition": "(+3/+2)", "above_valence_band_eV": {"HSE06": 0.87, "r2SCAN": 0.25}, "below_conduction_band_in_HSE06_eV": 4.82}, {"transition": "(+2/+1)", "above_valence_band_eV": {"HSE06": 2.53, "r2SCAN": 1.58}, "below_conduction_band_in_HSE06_eV": 3.16}, {"transition": "(+1/0)", "above_valence_band_eV": {"HSE06": 1.53, "r2SCAN": 0.87}, "below_conduction_band_in_HSE06_eV": 4.16}], "parts_alone": {"S_O": {"stable_charges_in_HSE06": [8, 6, 4, 2, 0, -1], "charge_transition_levels": [{"transition": "(+8/+6)", "above_valence_band_eV": {"HSE06": 0.42, "PBE0": 0.8, "r2SCAN": -0.34, "r2SCAN_in_the_large_cell": -0.28}, "below_conduction_band_in_HSE06_eV": 5.27}, {"transition": "(+6/+4)", "above_valence_band_eV": {"HSE06": 1.02, "PBE0": 1.39, "r2SCAN": 0.22, "r2SCAN_in_the_large_cell": 0.23}, "below_conduction_band_in_HSE06_eV": 4.67}, {"transition": "(+4/+2)", "above_valence_band_eV": {"HSE06": 1.46, "PBE0": 1.84, "r2SCAN": 0.67, "r2SCAN_in_the_large_cell": 0.69}, "below_conduction_band_in_HSE06_eV": 4.22}, {"transition": "(+2/0)", "above_valence_band_eV": {"HSE06": 2.02, "PBE0": 2.41, "r2SCAN": 1.23, "r2SCAN_in_the_large_cell": 1.24}, "below_conduction_band_in_HSE06_eV": 3.66}, {"transition": "(0/-1)", "above_valence_band_eV": {"HSE06": 5.57, "PBE0": 5.98, "r2SCAN": 4.71}, "below_conduction_band_in_HSE06_eV": 0.12}], "levels_of_metastable_charges_between": [{"transition": "(+8/+7)", "above_valence_band_eV": {"HSE06": 1.33, "r2SCAN": 0.43}, "below_conduction_band_in_HSE06_eV": 4.35}, {"transition": "(+6/+5)", "above_valence_band_eV": {"HSE06": 1.72, "r2SCAN": 0.73}, "below_conduction_band_in_HSE06_eV": 3.97}, {"transition": "(+5/+4)", "above_valence_band_eV": {"HSE06": 0.32, "r2SCAN": -0.29}, "below_conduction_band_in_HSE06_eV": 5.37}, {"transition": "(+4/+3)", "above_valence_band_eV": {"HSE06": 2.04, "PBE0": 2.42, "r2SCAN": 1.09, "r2SCAN_in_the_large_cell": 1.15}, "below_conduction_band_in_HSE06_eV": 3.64}, {"transition": "(+3/+2)", "above_valence_band_eV": {"HSE06": 0.88, "PBE0": 1.25, "r2SCAN": 0.25, "r2SCAN_in_the_large_cell": 0.24}, "below_conduction_band_in_HSE06_eV": 4.8}, {"transition": "(+2/+1)", "above_valence_band_eV": {"HSE06": 2.51, "PBE0": 2.9, "r2SCAN": 1.58, "r2SCAN_in_the_large_cell": 1.61}, "below_conduction_band_in_HSE06_eV": 3.18}, {"transition": "(+1/0)", "above_valence_band_eV": {"HSE06": 1.54, "PBE0": 1.92, "r2SCAN": 0.88, "r2SCAN_in_the_large_cell": 0.87}, "below_conduction_band_in_HSE06_eV": 4.15}]}, "Zr_Hf": {"stable_charges_in_HSE06": [0, -1], "charge_transition_levels": [{"transition": "(0/-1)", "above_valence_band_eV": {"HSE06": 5.58, "PBE0": 5.99, "r2SCAN": 4.71}, "below_conduction_band_in_HSE06_eV": 0.11}]}}, "states": [{"method": "HSE06", "charge": 6, "stable_for_fermi_levels_eV": [0.0, 0.93], "net_spin_μB": 0, "structure": "One S lies between the sites, with 3 O at 1.50 to 1.54 Å, 3 Hf at 2.58 to 2.89 Å and 1 Zr at 2.86 Å. One Zr lies 0.38 Å from a 7-fold site of Hf, with 7 O at 1.98 to 2.40 Å and 1 S at 2.86 Å. A 3-fold site of O is empty, 1.32 Å from the S and 4.11 Å from the Zr. Those two atoms are 2.86 Å apart. Of the host's other atoms, these have drawn apart: Hf–O from 2.14 to 2.81 Å and Hf–O from 2.14 to 2.88 Å.", "energy_eV": {"HSE06": 11194.156}, "of_which_Kumagai_Oba_correction_eV": 3.241, "nearest_atoms": ["S -0.20 -0.16 0.51", "Zr 1.28 1.18 -1.52", "O -0.46 1.09 1.30", "O -0.72 0.00 -0.90", "O 1.31 -0.29 0.24", "O 2.76 2.16 -2.42", "O 0.33 1.56 -3.24", "O 0.03 2.57 -0.75", "O 2.13 -0.56 -2.44", "O 2.32 2.00 0.24", "O -3.16 -0.65 0.22", "Hf -1.95 -1.94 -0.95", "Hf 0.79 -2.35 1.46", "Hf -2.62 0.57 1.86", "O -0.12 -2.63 -0.48", "O -1.46 -0.22 3.34", "O 1.26 -0.73 2.72", "O -0.57 -3.58 2.05", "O -2.88 -3.27 0.29"], "next_state_found": {"method": "HSE06", "higher_by_eV": {"HSE06": 0.09}, "net_spin_μB": 0, "structure": "One S lies between the sites, with 3 O at 1.52 to 1.55 Å and 4 Hf at 2.72 to 2.96 Å. One Zr lies on a 7-fold site of Hf, with 6 O at 2.03 to 2.29 Å. A 3-fold site of O is empty, 2.10 Å from the S and 2.31 Å from the Zr. Those two atoms are 3.76 Å apart. Of the host's other atoms, these have drawn apart: Hf–O from 2.16 to 3.04 Å."}}, {"method": "HSE06", "charge": 5, "stable_for_fermi_levels_eV": null, "net_spin_μB": 1, "structure": "One S lies between the sites, with 3 O at 1.57 to 1.77 Å, 4 Hf at 2.57 to 3.25 Å and 1 Zr at 3.18 Å. One Zr lies on a 7-fold site of Hf, with 6 O at 2.00 to 2.26 Å and 1 S at 3.18 Å. A 3-fold site of O is empty, 1.94 Å from the S and 2.32 Å from the Zr. Those two atoms are 3.18 Å apart. Its largest moments, in μB, are 0.51 on S, 0.11 on O and 0.10 on O.", "energy_eV": {"HSE06": 11195.659}, "of_which_Kumagai_Oba_correction_eV": 2.192}, {"method": "HSE06", "charge": 4, "stable_for_fermi_levels_eV": [0.93, 1.42], "net_spin_μB": 0, "structure": "One S lies between the sites, with 2 O at 1.62 to 1.64 Å, 4 Hf at 2.50 to 3.14 Å and 1 Zr at 3.14 Å. One Zr lies on a 7-fold site of Hf, with 6 O at 2.01 to 2.20 Å and 1 S at 3.14 Å. A 3-fold site of O is empty, 1.86 Å from the S and 2.28 Å from the Zr. Those two atoms are 3.14 Å apart.", "energy_eV": {"HSE06": 11196.019}, "of_which_Kumagai_Oba_correction_eV": 1.397, "nearest_atoms": ["S 0.45 1.27 0.75", "Zr -0.87 -1.48 0.03", "O 0.61 1.73 2.30", "O 0.87 2.74 0.16", "O 1.01 -2.21 0.11", "O -1.86 -2.87 1.14", "O -1.46 -2.79 -1.48", "O 0.00 -0.62 1.80", "O -1.54 -0.21 -1.57", "O -2.39 -0.20 0.96", "Hf -0.34 0.95 -2.81", "O 1.41 1.82 -2.22", "Hf 2.57 1.27 -0.58", "Hf -1.41 0.82 2.57", "O -1.92 2.38 1.16", "O 0.85 -0.62 -3.34", "O 2.91 -0.20 0.89", "O -1.36 2.44 -1.48"], "next_state_found": {"method": "HSE06", "higher_by_eV": {"HSE06": 0.04}, "net_spin_μB": 0, "structure": "One S lies between the sites, with 2 O at 1.62 to 1.64 Å and 5 Hf at 2.50 to 3.15 Å. One Zr lies on a 7-fold site of Hf, with 6 O at 2.03 to 2.26 Å. A 3-fold site of O is empty, 1.86 Å from the S and 2.29 Å from the Zr. Those two atoms are 3.66 Å apart."}}, {"method": "HSE06", "charge": 3, "stable_for_fermi_levels_eV": null, "net_spin_μB": 1, "structure": "One S lies between the sites, with 2 O at 1.69 to 2.00 Å and 3 Hf at 2.48 to 2.84 Å. One Zr lies on a 7-fold site of Hf, with 6 O at 2.03 to 2.25 Å and 1 S at 3.36 Å. A 3-fold site of O is empty, 1.52 Å from the S and 2.27 Å from the Zr. Those two atoms are 3.36 Å apart. Its largest moments, in μB, are 0.49 on S, 0.16 on O and 0.14 on O.", "energy_eV": {"HSE06": 11197.997}, "of_which_Kumagai_Oba_correction_eV": 0.815}, {"method": "HSE06", "charge": 2, "stable_for_fermi_levels_eV": [1.42, 2.03], "net_spin_μB": 0, "structure": "One S lies between the sites, with 1 O at 1.68 Å, 1 Zr at 2.49 Å and 2 Hf at 2.51 to 2.60 Å. One Zr lies on a 7-fold site of Hf, with 6 O at 2.02 to 2.27 Å and 1 S at 2.49 Å. A 3-fold site of O is empty, 1.34 Å from the S and 2.31 Å from the Zr. Those two atoms are 2.49 Å apart.", "energy_eV": {"HSE06": 11198.867}, "of_which_Kumagai_Oba_correction_eV": 0.378, "nearest_atoms": ["S 0.31 0.84 0.62", "Zr -0.82 -1.30 0.04", "O 0.20 -0.32 1.83", "O -1.38 -2.62 -1.39", "O 1.06 -2.07 0.28", "O -1.77 -2.64 1.27", "O -1.63 -0.06 -1.56", "O -2.27 0.01 1.09", "Hf -0.28 1.17 -2.66", "Hf 2.50 1.61 -0.35", "O 1.48 2.08 -2.15", "O 1.19 3.18 0.24", "Hf -1.18 1.21 2.71", "O 0.91 -0.41 -3.18", "O 0.59 2.24 2.97", "O 2.97 0.06 1.03", "O -1.25 2.60 -1.33", "O -1.82 2.64 1.27", "O 3.32 0.02 -1.57"], "next_state_found": {"method": "HSE06", "higher_by_eV": {"HSE06": 0.05}, "net_spin_μB": 0, "structure": "One S lies between the sites, with 1 O at 1.69 Å, 2 Hf at 2.49 to 2.59 Å and 1 Zr at 2.52 Å. One Zr lies on a 7-fold site of Hf, with 6 O at 2.06 to 2.17 Å and 1 S at 2.52 Å. A 3-fold site of O is empty, 1.35 Å from the S and 2.33 Å from the Zr. Those two atoms are 2.52 Å apart."}}, {"method": "HSE06", "charge": 1, "stable_for_fermi_levels_eV": null, "net_spin_μB": 1, "structure": "One Zr lies on a 7-fold site of Hf, with 6 O at 2.03 to 2.22 Å and 1 S at 2.89 Å. One S lies between the sites, with 8 O at 2.35 to 3.00 Å, 3 Hf at 2.43 to 2.78 Å and 1 Zr at 2.89 Å. A 3-fold site of O is empty, 2.22 Å from the Zr and 1.01 Å from the S. Those two atoms are 2.89 Å apart. Its largest moments, in μB, are 0.54 on S and 0.27 on O.", "energy_eV": {"HSE06": 11201.394}, "of_which_Kumagai_Oba_correction_eV": 0.092}, {"method": "HSE06", "charge": 0, "stable_for_fermi_levels_eV": [2.03, 5.29], "net_spin_μB": 0, "structure": "One Zr lies on a 7-fold site of Hf, with 6 O at 2.04 to 2.27 Å and 1 S at 2.54 Å. One S lies 0.71 Å from a 3-fold site of O, with 3 Hf at 2.37 to 3.04 Å, 1 Zr at 2.54 Å and 8 O at 2.67 to 3.01 Å. Those two atoms are 2.54 Å apart.", "energy_eV": {"HSE06": 11202.921}, "of_which_Kumagai_Oba_correction_eV": 0, "nearest_atoms": ["Zr -0.24 -0.16 -1.24", "S 0.24 0.16 1.24", "O 0.92 1.39 -1.86", "O 1.55 -1.17 -0.92", "O -0.89 -1.60 -2.63", "O -1.82 1.06 -0.24", "O -1.38 0.92 -2.85", "O -1.37 -1.74 -0.06", "Hf -0.83 2.27 1.50", "Hf 2.46 -0.65 0.99", "O 1.25 -2.29 1.59", "O -0.10 1.66 3.53", "O -2.33 0.99 2.41", "O -1.77 -1.59 2.59"], "next_state_found": {"method": "HSE06", "higher_by_eV": {"HSE06": 0.04}, "net_spin_μB": 0, "structure": "One Zr lies on a 7-fold site of Hf, with 6 O at 2.04 to 2.34 Å and 1 S at 2.38 Å. One S lies 0.71 Å from a 3-fold site of O, with 1 Zr at 2.38 Å, 3 Hf at 2.38 to 3.04 Å and 8 O at 2.67 to 3.01 Å. Those two atoms are 2.38 Å apart."}}, {"method": "HSE06", "charge": -1, "stable_for_fermi_levels_eV": [5.29, 5.69], "net_spin_μB": 1, "structure": "One Zr lies 0.31 Å from a 7-fold site of Hf, with 6 O at 2.17 to 2.28 Å and 1 S at 2.40 Å. One S lies 0.70 Å from a 3-fold site of O, with 3 Hf at 2.37 to 3.05 Å, 1 Zr at 2.40 Å and 8 O at 2.67 to 3.02 Å. Those two atoms are 2.40 Å apart. Its largest moments, in μB, are 0.48 on Zr.", "energy_eV": {"HSE06": 11208.215}, "of_which_Kumagai_Oba_correction_eV": 0.084, "nearest_atoms": ["Zr -1.11 0.44 0.14", "S 1.11 -0.44 -0.14", "O -0.17 0.93 2.04", "O 0.19 2.04 -0.55", "O -2.66 1.48 1.25", "O -2.10 1.36 -1.56", "O -1.57 -1.19 -1.33", "O -1.97 -1.30 1.33", "Hf 2.20 -2.53 -0.39", "Hf 1.60 -0.10 2.32", "O 3.19 -1.32 1.34", "O 1.47 -1.93 -2.43", "O 2.74 1.47 1.15", "O 3.71 -1.26 -1.32"], "next_state_found": {"method": "HSE06", "higher_by_eV": {"HSE06": 0.22}, "net_spin_μB": 1, "structure": "One Zr lies on a 7-fold site of Hf, with 6 O at 2.12 to 2.36 Å and 1 S at 2.38 Å. One S lies 0.75 Å from a 3-fold site of O, with 3 Hf at 2.37 to 3.01 Å, 1 Zr at 2.38 Å and 8 O at 2.68 to 3.02 Å. Those two atoms are 2.38 Å apart. Its largest moments, in μB, are 0.53 on Zr."}}], "search": {"charges_tried": [-6, -5, -4, -3, -2, -1, 0, 1, 2, 3, 4, 5, 6, 7, 8], "r2SCAN_relaxations_in_the_small_cell": 784, "r2SCAN_relaxations_in_the_main_cell": 97, "HSE06_relaxations": 59}, "host_crystal": {"lattice": "relaxed in r²SCAN", "primitive_cell_Å": ["5.1140 0.0000 -0.0063", "0.0000 5.1815 0.0000", "-0.8642 0.0000 5.2243"], "atoms_Å": ["Hf 0.8923 0.2168 1.5230", "Hf 3.3574 4.9648 3.6950", "Hf 3.7896 2.8075 1.0828", "Hf 0.4602 2.3740 4.1351", "O -0.1845 3.8465 2.7241", "O 4.4343 1.3350 2.4938", "O 4.0022 1.2557 5.1060", "O 0.2476 3.9258 0.1120", "O 1.6318 0.8613 3.4243", "O 2.6180 4.3202 1.7937", "O 2.1859 3.4521 4.4058", "O 2.0639 1.7294 0.8121"], "static_permittivity_in_r2SCAN_xx_yy_zz": [19.8, 18.3, 15.0], "supercells": {"small": {"atoms": 96, "nearest_image_Å": 10.6}, "main": {"atoms": 144, "nearest_image_Å": 12.4, "matrix": [[-1, 2, -1], [1, 2, 1], [2, -1, -1]], "k_point": [0.23, -0.23, -0.208]}, "large": {"atoms": 288, "nearest_image_Å": 15.9}}}, "notes_on_the_results": {"notes_with_values_in_HSE06_unless_they_name_another_method": ["S_O–Zr_Hf(+6) has rearranged so that its parts' sites are 3.73 Å apart, against 2.04 Å for the nearest such sites, so its binding and levels aren't those of a plain pair on nearest sites. One on neighbouring sites was 0.09 eV higher.", "S_O–Zr_Hf(+6) has a charge correction of 3.2 eV, so its energy is less sure.", "S_O–Zr_Hf(+6) fits a point charge poorly, so its correction may be off by 0.2 eV, by a rough estimate.", "As the cell gives it, S_O–Zr_Hf would also take the charge -2 within 0.3 eV of the conduction band. That isn't counted, as those electrons may be the host's own, and so may those of any level as near to that band.", "S_O(+8) moves, in r²SCAN, by -0.21 eV in the large cell, so its energy isn't converged with the size.", "S_O(+8) has a charge correction of 6.5 eV, so its energy is less sure.", "S_O(+8) fits a point charge poorly, so its correction may be off by 0.3 eV, by a rough estimate.", "S_O(+6) has more of the host's atoms off their sites than at 0, so its further carriers may be held by the rearranged host as much as by the defect.", "S_O(+6) has a charge correction of 3.7 eV, so its energy is less sure.", "S_O(+6) fits a point charge poorly, so its correction may be off by 0.2 eV, by a rough estimate.", "S_O(+6) has a state in which atoms of the host have joined or left their sites, which isn't counted, whether the host or a guest holds the further holes. It would lie under the less positive charges for a Fermi level below 1.60 eV. The state that is given lies 1.44 eV above it.", "In HSE06 the host traps a hole by itself, 0.10 eV from the band's edge, so a further one that a defect holds no more than 0.05 eV deeper isn't counted."]}, "run_times": ["search of many r²SCAN relaxations, four at a time, in the small cell, 17 runs (96 atoms): 1,734 to 3,852 s each on 16 vCPUs (AMD EPYC, Intel Xeon).", "r²SCAN relaxation, in the main cell, 106 runs: 79 to 862 s each on 8 vCPUs (AMD EPYC, Intel Xeon).", "HSE06 band edges, in the primitive cell (12 atoms): 17 s on 32 vCPUs (AMD EPYC).", "r²SCAN band edges, in the primitive cell, 2 runs (12 atoms): 8 to 42 s each on 32 vCPUs (AMD EPYC).", "HSE06 relaxation, in the main cell, 60 runs: 7 to 34 s each on one H100.", "r²SCAN relaxation, in the large cell: 94 s on 32 vCPUs (AMD EPYC).", "r²SCAN relaxation, in the large cell, 6 runs: 7 to 12 s each on one H100.", "PBE0 relaxation, in the main cell, 7 runs: 7 to 15 s each on one H100.", "PBE0 band edges, in the primitive cell (12 atoms): 15 s on 32 vCPUs (AMD EPYC)."]}